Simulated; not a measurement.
{"material": "amorphous Zn₃₁Mg₃₀In₂₉Ga₁₀ oxide", "nominal_atomic_percent": {"Ga": 4.56, "In": 13.21, "Mg": 13.67, "O": 54.44, "Zn": 14.12}, "how_its_cells_were_made": "The learned potential PET-MAD-S 1.6 cooled 6 melts of about 101 atoms (starting temperature 3000 to 3400 K) at 67 to 200 K/ps, with its pressure corrected to DFT's, to 45% of their starting temperature, and then to 300 K in a few ps. VASP, in r²SCAN+rVV10 without spin, then relaxed each glass's atoms and volume at 0 K. Springs kept the hot anions from pairing. So fast a quench leaves more disorder than a real glass has, and the composition may really crystallise or unmix.", "cell": "Number 3 of 6. One cell's values scatter about the glass's.", "atoms_in_the_cell": {"Ga": 5, "In": 13, "Mg": 14, "O": 55, "Zn": 14}, "structure": {"method": "A learned potential's quench, last relaxed in r²SCAN+rVV10 by our DFT code.", "cubic_cell_side_angstrom": 10.817, "positions_angstrom": {"Ga": [[5.41, 4.85, 9.02], [1.59, 8.69, 7.75], [8.64, 0.19, 3.06], [5.16, 2.57, 0.65], [0.23, 2.55, 3.39]], "In": [[6.14, 2.27, 6.52], [6.6, 3.82, 3.76], [7.0, 6.0, 6.23], [9.96, 9.75, 5.9], [4.38, 8.75, 2.37], [8.94, 8.47, 9.01], [9.8, 8.34, 1.81], [9.56, 5.68, 3.56], [1.32, 1.01, 9.26], [9.34, 3.02, 6.35], [4.49, 7.76, 6.7], [3.32, 3.01, 3.6], [1.47, 10.6, 3.12]], "Mg": [[3.87, 4.69, 6.63], [7.63, 2.45, 9.75], [3.25, 2.98, 8.86], [10.6, 3.56, 0.4], [9.96, 6.57, 6.53], [6.59, 9.69, 6.8], [3.38, 0.35, 0.75], [6.69, 10.25, 0.83], [7.35, 8.25, 4.0], [10.11, 0.56, 0.57], [4.75, 5.34, 0.99], [0.86, 4.15, 8.53], [5.67, 0.52, 3.89], [1.84, 6.07, 2.35]], "O": [[7.09, 4.32, 9.51], [8.8, 9.61, 4.23], [5.13, 9.19, 8.11], [6.43, 1.36, 0.12], [7.23, 8.53, 10.42], [10.37, 0.95, 2.74], [1.38, 0.17, 0.47], [10.16, 1.03, 6.31], [4.36, 3.85, 10.35], [7.37, 1.48, 3.15], [2.67, 4.95, 8.24], [3.5, 1.12, 9.64], [3.44, 4.78, 2.42], [1.02, 9.74, 4.99], [8.55, 6.72, 5.1], [5.96, 0.37, 5.87], [0.84, 3.62, 2.07], [2.99, 7.44, 3.42], [10.65, 8.29, 7.36], [9.15, 2.3, 0.24], [1.61, 2.4, 7.62], [5.27, 5.96, 7.43], [10.74, 6.35, 1.99], [5.13, 2.44, 4.42], [10.42, 4.68, 7.1], [0.38, 6.41, 4.87], [6.08, 3.82, 1.66], [3.61, 2.15, 1.57], [5.35, 6.9, 2.04], [2.26, 8.24, 9.42], [8.37, 9.75, 7.46], [10.39, 3.65, 4.65], [2.53, 7.66, 6.52], [10.24, 0.03, 9.45], [2.07, 10.48, 7.63], [8.37, 6.71, 7.89], [4.89, 6.4, 10.06], [2.78, 4.39, 5.11], [10.29, 4.92, 9.87], [3.52, 10.58, 2.83], [6.25, 9.65, 2.87], [1.73, 1.69, 4.23], [1.37, 3.0, 10.14], [7.47, 3.81, 5.81], [6.2, 8.11, 5.66], [4.67, 9.61, 0.41], [2.13, 5.82, 0.39], [10.29, 8.08, 10.53], [8.71, 10.2, 1.37], [4.87, 3.34, 7.72], [8.2, 7.26, 2.49], [5.55, 5.32, 4.81], [0.95, 8.89, 2.05], [8.44, 4.14, 2.84], [7.97, 2.09, 7.85]], "Zn": [[1.02, 4.69, 5.6], [8.64, 5.26, 9.07], [6.95, 7.34, 1.1], [7.89, 2.73, 1.63], [1.29, 9.05, 0.08], [5.28, 8.3, 9.9], [1.4, 1.13, 6.18], [0.29, 6.33, 0.03], [9.16, 0.64, 8.07], [2.45, 3.73, 0.8], [3.9, 10.53, 8.52], [2.91, 6.36, 9.53], [4.27, 6.05, 3.71], [1.62, 7.89, 4.74]]}}, "density": {"method": "The volume that VASP's r²SCAN+rVV10 gave after the learned potential's quench.", "known_error": "It was 4% from the measured density (root mean square) in 45 oxide glasses and dense films.", "g_per_cm3": 5.22}, "thermal_conductivity": {"method": "Calculated by the harmonic theory of Allen and Feldman, in r²SCAN+rVV10 without spin, by our plane-wave PAW DFT code. That relaxed the cell's atoms again at its volume, to 0.003 eV/Å, and found its force constants by perturbation theory, at 500 eV and Γ. They were interpolated to 4×4×4 wavevectors, with the long-ranged forces of the Born charges. A mode's diffusivity sums its couplings to the others by the heat flux, and we gave that sum's delta function a Gaussian's standard deviation of 1.1 meV, which is four spacings of the lower half of the modes. The modes have Bose–Einstein statistics, and the structure is frozen at every temperature. Anharmonicity, the long free paths of sound waves, any electrons' heat and a film's interfaces are left out.", "known_error": "It usually reads low, and it failed its check on films. For about 55 bulk oxide glasses at room temperature, it gave a median 0.8 of the measured value, and 0.65 to 1.1 for eight in ten. About a quarter of those were measured as diffusivities, which we multiplied by our own heat capacities. For 19 oxide and nitride films the median was 0.8 too, but that range was 0.5 to 1.6, and it predicted the changes between one laboratory's films no better than assuming none. In–Zn and In–Ga–Zn oxides read 0.45 to 0.75, and no oxide of Hf or Zr could be checked. Other temperatures are nearly unchecked, and the cold values can be much lower still, as Si₃N₄'s was at 100 K.", "at_300_k_w_per_m_k": 0.768, "along_x_y_and_z_at_300_k_w_per_m_k": [0.793, 0.751, 0.761], "by_temperature_w_per_m_k": {"100 K": 0.422, "150 K": 0.561, "200 K": 0.657, "250 K": 0.723, "300 K": 0.768, "400 K": 0.823, "500 K": 0.853, "600 K": 0.87}}, "dielectric_response": {"method": "Perturbation theory in r²SCAN+rVV10 by our DFT code, on a shifted 2×2×2 mesh, with the ions' part from the harmonic modes at Γ. One soft mode can dominate that part in a cell.", "known_error": "These weren't themselves checked against measurements. In 356 oxide cells both constants were a median 2% above those of a method in VASP, whose static constant erred by about 25% against measured oxides. That one was 1.6 to 1.8 times too high for five of nine films with much La or Zr, and only 0.4 to 0.6 of the four highest measured constants, those of Nb₂O₅, SrTa₂O₆, LaLuO₃ and a bismuth borate.", "electronic_dielectric_constant": 3.84, "static_dielectric_constant": 12.6, "mean_born_charges_e": {"Ga": 2.8, "In": 3.1, "Mg": 2.01, "O": -2.01, "Zn": 2.02}}, "notes_on_the_results": {"remarks": ["1 of the 6 melts showed Bragg peaks at first, and ended amorphous only when cooled again, faster."]}, "run_times": ["r²SCAN+rVV10 relaxation, perturbation theory with a field and Allen–Feldman sums in our DFT code (101 atoms): 481 s on 16 vCPUs (AMD EPYC)."]}